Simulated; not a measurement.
{"formula": "Hf3FeRh2GaAl2", "space_group": "Imm2", "property": "Bader charges", "method": {"name": "r²SCAN, with Bader's analysis of the density", "program": "our DFT code", "known_error": "In our tests on over 100 crystals, our DFT code's and VASP's mean charges of an element differed by 0.01 e in the median, and by about 0.3 e at most, in perchlorates, where our DFT code's match a calculation with all the electrons."}, "notes": ["Sites are numbered by element in the order of the structure's list, and are given only where an element's atoms differ by 0.05 e or more.", "A Bader charge is not an oxidation state: in a salt it's usually smaller, and in an alloy it also counts how the atoms share the space.", "Our own script averages the atoms' charges, and gives any maximum of the density on a bond between two like atoms of a non-metal or metalloid to those atoms.", "Electrons between the atoms, as in an electride, count as an atom's unless the density has a maximum there.", "The values leave out spin–orbit coupling.", "The remaining notes are on the crystal's structure and ground state.", "r²SCAN puts the magnetic metals Cr, Fe and Co too low in energy beside many of their compounds, so one that has been made can seem unstable, most of all where that element is among its competing phases.", "r²SCAN can give a metal moments that are too large, or that the real one lacks, and can choose the wrong order."], "caution": "The crystal's structure or ground state is in some doubt; see the notes after the results.", "values": {"mean_charges_e": {"Hf": 1.55, "Fe": -1.7, "Rh": -2.25, "Ga": -0.43, "Al": 0.99}, "charges_of_unlike_sites_e": {"Al1": 1.22, "Al2": 0.77}, "mean_basin_volumes_Å3": {"Hf": 13.9, "Fe": 19.8, "Rh": 23.9, "Ga": 16.7, "Al": 10.9}}, "structure": {"cell": {"a": 6.396, "b": 12.612, "c": 7.32}, "sites": [["Hf", "4c", 0.2491, 0, 0], ["Hf", "8e", 0.2462, 0.1912, 0.4163], ["Fe", "4c", 0.2013, 0, 0.6099], ["Rh", "4d", 0, 0.1715, 0.1071], ["Rh", "4d", 0, 0.334, 0.6065], ["Ga", "2a", 0, 0, 0.3245], ["Ga", "2b", 0, 0.5, 0.8537], ["Al", "4d", 0, 0.1425, 0.7529], ["Al", "4d", 0, 0.3741, 0.2386]], "relaxed_in": "r²SCAN", "starting_structure": "a calculated one from the Open Quantum Materials Database"}, "ground_state": {"method": "r²SCAN", "program": "our DFT code", "energy_above_hull_meV_per_atom": 63, "magnetic_order": "ferromagnetic", "kind_of_order_is_decided_in_this_method": false}, "notes_on_the_results": {"notes": ["The remaining notes are on the crystal's structure and ground state.", "The crystal's relaxation began in space group Amm2 with 9 atoms in the primitive cell, and didn't keep that symmetry.", "The magnetic order is undecided, since an order that lay near or below parallel spins in rougher runs has no final run on this structure."]}, "run_times": {"this_property": ["Our DFT code, r²SCAN single point with Bader charges (36 atoms, 192 k-points, spin-polarised): 14 min on 16 vCPUs (AMD EPYC)."]}}